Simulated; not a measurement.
{"formula": "Zn2Ge2AsP3", "space_group": "C2", "property": "infrared spectrum", "method": {"name": "r²SCAN, from the harmonic vibrations at Γ and the Born charges", "program": "dft", "known_error": "In our tests of r²SCAN on 200 measured infrared and Raman lines of 41 crystals, half of the frequencies were within 1.6% and nine in ten within 7%, soft ones worst, but no intensity was compared with a measurement."}, "notes": ["By symmetry, the optical modes are 10A + 11B, seen in both Raman and infrared spectra.", "The lines are at their harmonic, transverse frequencies. Stability away from Γ wasn't calculated. Only some are described one by one, mostly the strongest. Intensities are areas, averaged over directions and for a mole of the formula as it's written. A relative one has the largest as 100. Brackets give the direction of the field that is absorbed. Only the main shares of the kinetic energy are given. A line with no motion named may still stretch bonds.", "The remaining notes are on the crystal's structure and ground state.", "The gap in r²SCAN is typically 20 to 30% too narrow, by our tests."], "structure": {"cell": {"a": 12.141, "b": 5.493, "c": 5.511, "beta": 116.75}, "sites": [["Zn", "4c", 0.1291, 0, 0.87], ["Ge", "4c", 0.1264, 0.5134, 0.3812], ["As", "2a", 0, 0.2565, 0], ["P", "2b", 0, 0.7553, 0.5], ["P", "4c", 0.2501, 0.2593, 0.7442]], "relaxed_in": "r²SCAN", "starting_structure": "a calculated one from the Open Quantum Materials Database"}, "values": {"infrared_active_lines": 21, "strongest_line_cm-1": 337, "its_intensity_km_per_mol": 399, "total_intensity_km_per_mol": 1743, "highest_polar_longitudinal_frequency_cm-1": 393, "lines": [{"frequency_cm-1": 93, "symmetry": "B (⊥ b)", "relative_intensity": 0, "raman_active": true, "kinetic_energy": "Zn 54%, Ge 19%"}, {"frequency_cm-1": 234, "symmetry": "B (⊥ b)", "relative_intensity": 16, "raman_active": true, "kinetic_energy": "As 65%, Zn 32%"}, {"frequency_cm-1": 323, "symmetry": "A (∥ b)", "relative_intensity": 29, "raman_active": true, "kinetic_energy": "P 81%, Zn 19%", "motion": "stretches Zn–P"}, {"frequency_cm-1": 325, "symmetry": "B (⊥ b)", "relative_intensity": 16, "raman_active": true, "kinetic_energy": "P 90%", "motion": "stretches Zn–P"}, {"frequency_cm-1": 336, "symmetry": "A (∥ b)", "relative_intensity": 27, "raman_active": true, "kinetic_energy": "P 83%", "motion": "stretches Ge–P and Zn–P"}, {"frequency_cm-1": 337, "symmetry": "B (⊥ b)", "relative_intensity": 100, "raman_active": true, "kinetic_energy": "P 76%, Zn 18%", "motion": "stretches Zn–P"}, {"frequency_cm-1": 356, "symmetry": "B (⊥ b)", "relative_intensity": 78, "raman_active": true, "kinetic_energy": "P 72%, Ge 23%", "motion": "stretches Ge–P and Zn–P"}, {"frequency_cm-1": 367, "symmetry": "A (∥ b)", "relative_intensity": 48, "raman_active": true, "kinetic_energy": "P 76%, Ge 24%", "motion": "stretches Ge–P"}, {"frequency_cm-1": 374, "symmetry": "A (∥ b)", "relative_intensity": 33, "raman_active": true, "kinetic_energy": "P 81%", "motion": "stretches Ge–P and Zn–P"}, {"frequency_cm-1": 383, "symmetry": "B (⊥ b)", "relative_intensity": 54, "raman_active": true, "kinetic_energy": "P 79%, Ge 20%", "motion": "stretches Ge–P"}], "all_absorbing_lines_cm-1": [93, 94, 118, 121, 131, 142, 196, 200, 234, 238, 254, 262, 323, 325, 336, 337, 356, 361, 367, 374, 383], "their_relative_intensities": [0, 0, 0, 0, 0, 0, 6, 3, 16, 1, 4, 10, 29, 16, 27, 100, 78, 11, 48, 33, 54]}, "ground_state": {"method": "r²SCAN", "program": "dft", "energy_above_hull_meV_per_atom": 4, "magnetic_order": "none"}, "notes_on_the_results": {"notes": ["The Born charges, as means over directions and each element's atoms, are 1.63 for Zn, 2.05 for Ge, −1.55 for As and −1.94 for P."]}, "run_times": {"this_property": ["r²SCAN DFPT Γ-point phonons, permittivity and Born charges with their ground state (8 atoms, 96 k-points, 1,728-point k-mesh for the field's response in a reduced basis): 9.8 min on 16 vCPUs (AMD EPYC)."]}}